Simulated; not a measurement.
{"formula": "Eu2AlSbO7", "space_group": "Imma", "property": "magnetic ground state among collinear orders", "method": {"name": "r²SCAN", "program": "dft", "known_error": "On compounds whose moments are Eu's in our tests, it told rightly whether a magnet has a net moment or is an antiferromagnet in 40 of 65, gave a net moment to 25 of the 51 antiferromagnets, and gave moments to all 6 that have no magnetic order. Its competing phases and elements may have used any of our builds. Put on one zero, their energies agreed within 0.13 meV per atom in nine of ten, but about one magnetic run in fifty ended in another state."}, "notes": ["The moments are spins alone, and a site's is that within a sphere whose radius is about 0.4 of its atom's shortest bond.", "A label such as Eu1 counts that element's sites, in the structure's order.", "The values with spin–orbit coupling rest on a further run, with no atom moved and the spins started along c. All the others leave it out.", "r²SCAN puts Eu's filled 4f levels too high, which narrows the gap of a compound of divalent Eu or closes it, and its volume can be 5% too small. It also binds trivalent Eu too weakly, by about 0.6 eV for each Eu atom beyond its usual error, in our test against measurement.", "The ground state's two gaps alone don't show whether spin–orbit coupling has inverted the bands.", "Beside the open 4f shell of trivalent Ce, Eu or Yb, the gap in r²SCAN usually opens at the 4f levels, and was 4 to 8 times too narrow in our tests on five oxides."], "caution": "Some of these results are doubtful; see the notes after them.", "values": {"magnetic_order": "ferromagnetic", "kind_of_order_is_decided_in_this_method": true, "net_moment_μB_per_formula_unit": 12.0, "magnetisation_T": 1.05, "site_moments_μB": {"Eu1": 5.96, "Eu2": 5.93, "O1": -0.11, "O3": -0.11, "O4": -0.04}, "with_spin_orbit": {"sizes_of_spin_moments_μB": {"Eu": 5.92}, "net_spin_moment_μB_per_formula_unit": 11.95}, "without_it_on_the_same_k_points": {"sizes_of_spin_moments_μB": {"Eu": 5.95}, "net_spin_moment_μB_per_formula_unit": 12.0}, "list_of_orders": [{"order": "parallel spins", "energy_meV_per_magnetic_atom": 0}, {"order": "spins opposed in half of the Eu2–Eu2 pairs at 3.60 Å, 1/4 of the Eu1–Eu2 pairs at 3.61 Å and half of the Eu1–Eu1 pairs at 3.64 Å", "energy_meV_per_magnetic_atom": 6.7}, {"order": "spins opposed in none of the Eu2–Eu2 pairs at 3.60 Å, half of the Eu1–Eu2 pairs at 3.61 Å and none of the Eu1–Eu1 pairs at 3.64 Å", "energy_meV_per_magnetic_atom": 6.8}, {"order": "spins opposed in all of the Eu2–Eu2 pairs at 3.60 Å, half of the Eu1–Eu2 pairs at 3.61 Å and none of the Eu1–Eu1 pairs at 3.64 Å", "energy_meV_per_magnetic_atom": 10.0}]}, "structure": {"cell": {"a": 7.198, "b": 7.271, "c": 10.166}, "sites": [["Eu", "4a", 0, 0, 0], ["Eu", "4c", 0.25, 0.25, 0.25], ["Al", "4d", 0.25, 0.25, 0.75], ["Sb", "4b", 0, 0, 0.5], ["O", "4e", 0, 0.25, 0.127], ["O", "4e", 0, 0.25, 0.4182], ["O", "4e", 0, 0.25, 0.8243], ["O", "16j", 0.2019, 0.0499, 0.6263]], "relaxed_in": "r²SCAN", "starting_structure": "a guess, made by putting other elements into another crystal's structure, and relaxing or resizing it with learned potentials"}, "ground_state": {"method": "r²SCAN", "program": "dft", "energy_above_hull_meV_per_atom": 0}, "notes_on_the_results": {"notes": ["By their coarse meshes of k-points, the list's energies can be several meV off.", "Its Eu has a moment of about 6 μB, which marks it as trivalent, or nearly so. The real trivalent ion has no moment in its ground state, since its orbital moment, which is left out here, cancels its spin. r²SCAN also puts its one empty majority-spin 4f level at or just above the Fermi level, which closes any real gap or makes it far too narrow.", "This is the lowest state found from 11 collinear starts. The list's distances and energies, per Eu, are from rougher runs with fewer k-points, on the structure relaxed from parallel spins. With the full k-points, and relaxed only where that promised a gain, the best other state lies 6.7 meV per Eu higher. The list leaves out further states, from +9.6 up."]}}